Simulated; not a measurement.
{"formula": "ZnGeO3", "space_group": "R3c", "property": "Bader charges", "method": {"name": "r²SCAN, with Bader's analysis of the density", "program": "our DFT code", "known_error": "In our tests on over 100 crystals, our DFT code's and VASP's mean charges of an element differed by 0.01 e in the median, and by about 0.3 e at most, in perchlorates, where our DFT code's match a calculation with all the electrons."}, "notes": ["A Bader charge is not an oxidation state: in a salt it's usually smaller, and in an alloy it also counts how the atoms share the space.", "Our own script averages the atoms' charges, and gives any maximum of the density on a bond between two like atoms of a non-metal or metalloid to those atoms.", "The remaining notes are on the crystal's structure and ground state.", "The gap of an oxide of Zn, Cd, In or tetravalent Sn in r²SCAN is often half the real one."], "values": {"mean_charges_e": {"Zn": 1.37, "Ge": 2.55, "O": -1.31}, "mean_basin_volumes_Å3": {"Zn": 8.8, "Ge": 6.1, "O": 10.8}}, "structure": {"cell": {"a": 5.016, "c": 13.052}, "sites": [["Zn", "6a", 0, 0, 0], ["Ge", "6a", 0, 0, 0.2238], ["O", "18b", 0.0542, 0.345, 0.2967]], "relaxed_in": "r²SCAN", "starting_structure": "a calculated one from the Open Quantum Materials Database"}, "ground_state": {"method": "r²SCAN", "program": "our DFT code", "energy_above_hull_meV_per_atom": 81, "magnetic_order": "none"}, "notes_on_the_results": {"notes": ["The remaining notes are on the crystal's structure and ground state.", "Another structure of this formula, one from the Materials Project in space group R-3, lies 65 meV per atom below the crystal."]}, "run_times": {"this_property": ["Our DFT code, r²SCAN single point with Bader charges (10 atoms, 432 k-points): 10 s on 4 vCPUs (AMD EPYC)."]}}